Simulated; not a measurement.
{"formula": "CdZnS2", "space_group": "Pmc2_1", "property": "surface energy and band edges", "of": {"face": "(0 1 0)", "termination": "CdS, with Zn at 1.12 Å beneath it as cut"}, "method": {"name": "r²SCAN on a slab, with HSE06 for the band edges that are marked so", "program": "dft", "known_error": "In our tests on ten faces, ionisation energies were on average 0.4 eV off in HSE06 and 0.8 in r²SCAN, and up to 1.1 and 1.7 too low (MgO), and seven faces' affinities 0.3 and 0.4 eV off on average, and up to 0.9 and 1.2; the surface energy is untested."}, "notes": ["The cut breaks 7.8 Cd–S (2.54 Å) bonds per nm², for the two new faces together.", "The slab is bare and stoichiometric. A learned potential (PET-OMat) chose its cut and starting positions, from which r²SCAN relaxed it, with its middle held. A reconstruction may have been missed.", "The remaining notes are on the crystal's structure and ground state.", "The gap in r²SCAN is typically 20 to 30% too narrow, by our tests."], "structure": {"cell": {"a": 3.951, "b": 6.937, "c": 6.516}, "sites": [["Cd", "2a", 0, 0.1718, 0], ["Zn", "2b", 0.5, 0.338, 0.4961], ["S", "2a", 0, 0.1803, 0.3903], ["S", "2b", 0.5, 0.3533, 0.8548]], "relaxed_in": "r²SCAN", "starting_structure": "a calculated one from the Alexandria database", "slab": {"atoms": 24, "thickness_A": 20.8, "surface_cell": {"a": 3.95, "b": 6.52, "gamma": 90.0}}}, "values": {"surface_energy_J_per_m2": 0.47, "ionisation_energy_eV": 6.13, "electron_affinity_eV": 4.13, "ionisation_energy_hse06_eV": 6.54, "electron_affinity_hse06_eV": 3.92, "gap_at_face_eV": 2.01, "tensile_surface_stress_averaged_over_directions_N_per_m": 0.1, "outer_atoms_move_out_from_slab_middle_A": {"S": 0.17, "Cd": -0.54}}, "ground_state": {"method": "r²SCAN", "program": "dft", "energy_above_hull_meV_per_atom": 13, "magnetic_order": "none"}, "notes_on_the_results": {"notes": ["Another cut of this face gives 0.46 J/m²."]}, "run_times": {"this_property": ["The learned potential PET-OMat, first guess at the structure, which DFT may not use (8 atoms): 10 s on 4 vCPUs (AMD EPYC).", "The learned potential PET-OMat, screening and relaxations of candidate slabs, 3 runs (at most 128 atoms): from 25 s (1 face) to 2.6 min (13 faces) on 16 vCPUs, summing to 3.8 min.", "r²SCAN relaxation in a fixed cell, 2 runs (16 atoms, 15 k-points, cell with vacuum): 29 s (3 steps) and 33 s (4 steps) on 4 vCPUs (AMD EPYC).", "r²SCAN relaxation in a fixed cell, 6 runs (cell with vacuum): from 14 s (24 atoms, 9 k-points, 4 steps) to 71 s (40 atoms, 9 k-points, 5 steps) on 16 vCPUs, summing to 2.9 min.", "r²SCAN single point, 13 runs: from 11 s (8 atoms, 96 k-points) to 50 s (24 atoms, 24 k-points, cell with vacuum) on 4 vCPUs (AMD EPYC), summing to 5.7 min.", "r²SCAN single point, 3 runs (40 atoms, 12 k-points, cell with vacuum): 22 to 30 s each on 16 vCPUs (AMD EPYC), summing to 75 s.", "r²SCAN single point with band energies, 4 runs (cell with vacuum): from 33 s (24 atoms, 24 k-points, bands at 26 k-points) to 46 s (40 atoms, 12 k-points, bands at 16 k-points) on 16 vCPUs (AMD EPYC), summing to 2.6 min.", "r²SCAN single point with band energies, 2 runs (8 atoms, 54 k-points, bands at 1 k-point): 8 to 12 s each on 4 vCPUs (AMD EPYC).", "HSE06 single point (8 atoms, 54 k-points): 13 s on 16 vCPUs (AMD EPYC).", "HSE06 single point, 4 runs (cell with vacuum): from 2.1 min (16 atoms, 8 k-points) to 4.7 min (24 atoms, 4 k-points) on 16 vCPUs (AMD EPYC), summing to 12 min.", "Together these used 6.6 vCPU-hours.", "These runs were for 4 cuts of its faces together."]}}